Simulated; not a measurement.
{"material": "amorphous B₄₆N₂₉C₂₅ at 2.186 g/cm³", "family": "covalent amorphous films", "design": {"base": "B", "second": "C", "second_percent": 25, "third": "N", "third_percent": 29, "fourth": null, "fourth_percent": 0, "packing": 65}, "nominal_atomic_percent": {"B": 46.0, "C": 25.0, "N": 29.0}, "method": "One cell of this glass, which learned potentials quenched from the melt and DFT then relaxed. One cell's values scatter about the glass's. Springs hindered gas molecules from forming while it was hot, and where there is Si they also hinder any O from bonding to C or H. The density is an input. So fast a quench leaves far more dangling bonds than a real film has, and the composition may really crystallise or unmix. VASP then calculated the cells in r²SCAN+rVV10 at one k-point, without spin. A cell counts as relaxed if no force is over 0.15 eV/Å. A learned potential proposes how the ions follow a strain or a field, and directions in which it slides are pinned. That can leave one cell's modulus a fifth too high. The moduli are Voigt's averages, an upper bound. Neighbours are counted within 0.4 Å of the sum of their covalent radii but not across four-membered rings, and their means are over the atoms other than hydrogen. The mean bond length averages each kind of bond's median, and leaves out bonds to hydrogen. The formation energy is from the elements' crystals and molecules, whose runs had their own cutoff and k-meshes, with no correction. The electrons' responses are plain r²SCAN's. The spectrum is of independent electrons on a finer mesh, with the empty bands raised by HSE06's shift. The index is at 633 nm, from ε∞ in a finite field, with that spectrum's dispersion. A defect's absorption can pull a cell's index below √ε∞.", "check_against_measurements": {"summary": "Against measurements on deposited films, at their measured densities, this method's mean error, and its root-mean-square error in a change, were: Young's modulus 15% high and 31% (9 cases, and 4 with no value); index 31% high and 76% (10 cases, and 7 with no value); dielectric constant κ 4% low and 23% (13 cases, and 1 with no value). Over amorphous materials of all sorts, they were 1% high and 2% for 50 bond lengths, and 1% high and 13% for 53 coordination numbers. The index did no better than predicting no change. No formation energy or thermal conductivity was compared.", "properties": {"Young's modulus": {"bar": "missed, with an error in a change of 31%, against a bar of 22% and 143% for predicting no change", "least_change_taken_as_resolved": "37%"}, "dielectric constant κ": {"bar": "missed, with an error in a change of 23%, against a bar of 15% and 40% for predicting no change", "least_change_taken_as_resolved": "27%"}, "mean bond length": {"bar": "missed, with an error in a change of 2.7% among films, against a bar of 2% and 22% for predicting no change", "least_change_taken_as_resolved": "4%"}, "mean coordination number": {"bar": "missed, with an error in a change of 13% (15% among films), against a bar of 10% and 69% for predicting no change", "least_change_taken_as_resolved": "17%"}}, "failed": {"refractive index": "an error in a change of 76%, against a bar of 3.5% and 18% for predicting no change"}}, "atoms_in_the_cell": {"B": 47, "C": 25, "N": 29}, "density_g_per_cm3": 2.186, "youngs_modulus_gpa": 218.092, "mean_coordination": 3.208, "mean_bond_length_angstrom": 1.521, "formation_energy_ev_per_atom": -0.341, "pressure_gpa": -4.847, "bulk_modulus_gpa": 150.916, "shear_modulus_gpa": 86.603, "failures": [], "structure_from_the_learned_potential": {"cubic_cell_side_angstrom": 9.735, "positions_angstrom": {"B": [[5.629, 7.154, 2.844], [5.124, 6.797, 0.434], [0.514, 8.355, 2.857], [8.514, 8.371, 4.415], [4.362, 8.799, 1.623], [8.826, 5.788, 1.143], [8.189, 8.156, 1.736], [6.095, 9.657, 3.124], [4.906, 6.921, 5.284], [0.244, 9.477, 0.598], [8.758, 6.049, 8.391], [2.315, 5.006, 1.579], [0.31, 5.27, 4.072], [3.954, 1.238, 0.174], [2.106, 7.273, 4.719], [7.192, 1.378, 7.205], [6.394, 5.273, 4.134], [2.391, 0.085, 2.319], [0.555, 4.008, 2.081], [2.685, 5.2, 4.13], [6.812, 5.754, 6.51], [0.747, 0.94, 5.827], [2.995, 1.723, 2.028], [8.1, 3.888, 5.067], [6.009, 0.433, 4.784], [7.294, 3.965, 7.767], [2.428, 1.354, 4.081], [0.85, 7.942, 8.564], [6.089, 4.849, 1.709], [3.489, 3.594, 3.573], [2.731, 7.279, 0.277], [9.562, 0.45, 8.041], [5.946, 2.641, 0.643], [0.632, 4.293, 9.391], [4.557, 0.308, 7.046], [4.767, 6.884, 7.739], [2.291, 2.871, 8.203], [5.529, 4.731, 8.981], [4.979, 2.785, 7.607], [2.357, 0.426, 8.671], [6.704, 2.92, 3.27], [8.629, 8.502, 7.306], [1.093, 1.569, 1.949], [9.528, 2.707, 7.584], [3.396, 3.736, 6.121], [0.402, 2.825, 4.155], [3.412, 8.025, 7.954]], "C": [[0.871, 6.831, 2.127], [4.771, 9.686, 5.528], [2.623, 1.882, 9.317], [0.073, 5.528, 2.561], [1.957, 2.348, 0.87], [6.177, 6.407, 1.557], [3.618, 0.381, 1.39], [8.004, 0.042, 8.032], [3.729, 8.952, 4.794], [7.612, 6.764, 1.364], [6.486, 0.416, 0.353], [0.536, 9.144, 5.396], [7.298, 2.554, 4.741], [2.596, 9.526, 3.98], [1.548, 3.843, 0.872], [7.595, 9.6, 9.488], [6.978, 1.475, 5.509], [5.554, 1.359, 7.78], [6.531, 0.723, 1.852], [9.028, 8.528, 5.768], [6.475, 2.08, 1.992], [0.917, 9.516, 8.924], [1.373, 8.619, 4.283], [5.513, 1.376, 9.408], [1.921, 6.523, 1.34]], "N": [[5.099, 6.078, 8.923], [3.51, 4.263, 4.917], [1.569, 5.951, 4.638], [8.066, 2.79, 7.641], [2.239, 7.39, 8.679], [5.245, 8.53, 2.716], [7.182, 5.066, 5.296], [9.31, 7.38, 8.113], [3.444, 3.181, 7.321], [8.7, 8.375, 3.093], [4.096, 7.737, 0.667], [5.806, 3.914, 7.793], [5.574, 6.478, 4.084], [7.687, 5.415, 7.678], [1.268, 1.859, 4.814], [3.359, 9.472, 7.801], [0.885, 3.507, 8.163], [5.796, 4.068, 0.525], [8.567, 9.133, 0.7], [0.389, 2.705, 2.723], [5.535, 6.57, 6.53], [0.929, 9.637, 1.911], [3.386, 2.241, 3.375], [3.532, 7.618, 5.08], [9.317, 5.295, 9.588], [0.232, 1.414, 7.03], [9.479, 4.046, 4.742], [6.405, 4.334, 3.026], [3.094, 4.772, 2.805]]}}, "structure_relaxed_by_dft": {"cubic_cell_side_angstrom": 9.735, "positions_angstrom": {"B": [[5.645, 7.189, 2.863], [5.142, 6.819, 0.454], [0.5, 8.339, 2.84], [8.622, 8.204, 4.415], [4.401, 8.824, 1.647], [8.888, 5.778, 1.163], [8.161, 8.212, 1.727], [6.142, 9.696, 3.147], [4.893, 6.933, 5.282], [0.241, 9.469, 0.592], [8.764, 6.036, 8.369], [2.313, 4.996, 1.561], [0.269, 5.277, 4.086], [3.943, 1.195, 0.144], [2.098, 7.261, 4.713], [7.209, 1.38, 7.204], [6.386, 5.276, 4.129], [2.37, 0.09, 2.311], [0.56, 4.005, 2.088], [2.717, 5.219, 4.104], [6.79, 5.753, 6.514], [0.768, 0.957, 5.854], [2.964, 1.715, 2.026], [8.076, 3.886, 5.095], [6.045, 0.446, 4.82], [7.285, 3.959, 7.778], [2.406, 1.342, 4.052], [0.849, 7.949, 8.571], [6.082, 4.818, 1.706], [3.494, 3.594, 3.554], [2.746, 7.3, 0.332], [9.563, 0.453, 8.035], [5.885, 2.629, 0.638], [0.642, 4.289, 9.375], [4.568, 0.308, 7.034], [4.764, 6.898, 7.751], [2.297, 2.869, 8.175], [5.528, 4.748, 8.976], [4.982, 2.778, 7.592], [2.349, 0.432, 8.653], [6.68, 2.892, 3.308], [8.604, 8.5, 7.308], [1.078, 1.564, 1.941], [9.538, 2.743, 7.564], [3.411, 3.773, 6.104], [0.382, 2.835, 4.162], [3.393, 8.031, 7.97]], "C": [[0.843, 6.834, 2.125], [4.765, 9.691, 5.497], [2.626, 1.894, 9.286], [0.03, 5.539, 2.563], [1.944, 2.339, 0.856], [6.257, 6.383, 1.584], [3.595, 0.345, 1.37], [7.994, 0.038, 8.016], [3.719, 8.965, 4.78], [7.624, 6.769, 1.406], [6.491, 0.409, 0.357], [0.553, 9.162, 5.403], [7.298, 2.56, 4.758], [2.599, 9.518, 3.974], [1.544, 3.843, 0.854], [7.584, 9.593, 9.476], [7.004, 1.452, 5.551], [5.552, 1.357, 7.782], [6.559, 0.738, 1.845], [9.08, 8.521, 5.775], [6.408, 2.081, 2.005], [0.919, 9.52, 8.907], [1.371, 8.612, 4.287], [5.498, 1.369, 9.403], [1.92, 6.533, 1.365]], "N": [[5.143, 6.117, 8.944], [3.55, 4.3, 4.896], [1.571, 5.936, 4.605], [8.076, 2.794, 7.665], [2.236, 7.389, 8.727], [5.32, 8.561, 2.716], [7.175, 5.088, 5.294], [9.311, 7.374, 8.104], [3.457, 3.153, 7.273], [8.648, 8.337, 3.091], [4.109, 7.699, 0.758], [5.792, 3.926, 7.795], [5.552, 6.474, 4.071], [7.682, 5.411, 7.677], [1.241, 1.843, 4.796], [3.363, 9.469, 7.785], [0.904, 3.545, 8.135], [5.74, 4.063, 0.523], [8.568, 9.114, 0.68], [0.371, 2.718, 2.722], [5.513, 6.582, 6.539], [0.891, 9.604, 1.912], [3.378, 2.244, 3.367], [3.524, 7.619, 5.073], [9.311, 5.291, 9.588], [0.263, 1.429, 7.057], [9.468, 4.058, 4.756], [6.403, 4.323, 3.028], [3.104, 4.783, 2.775]]}}, "run_times": ["melt and quenches on learned NEPs in LAMMPS, and an anneal on PET-MAD-S 1.6, 6 runs (99 to 101 atoms): 6,233 to 6,717 s each on 4 vCPUs (AMD EPYC).", "r²SCAN+rVV10 relaxation in VASP, 6 runs (99 to 101 atoms): 262 to 719 s each on 16 vCPUs (AMD EPYC).", "r²SCAN response to a field in VASP, 4 runs (99 to 101 atoms): 572 to 2,295 s each on 16 vCPUs (AMD EPYC, Intel Xeon).", "r²SCAN+rVV10 force constants in VASP, with no result: 370 s on 16 vCPUs (AMD EPYC).", "r²SCAN+rVV10 elastic constants in VASP, 6 runs (99 to 101 atoms): 378 to 636 s each on 16 vCPUs (AMD EPYC, Intel Xeon).", "HSE06 levels in VASP, 4 runs (99 to 101 atoms): 39 to 105 s each on 16 vCPUs (AMD EPYC, Intel Xeon).", "r²SCAN optical spectrum in VASP, 4 runs (99 to 101 atoms): 293 to 513 s each on 16 vCPUs (AMD EPYC).", "r²SCAN+rVV10 force constants in VASP, 3 runs (99 to 101 atoms): 329 to 702 s each on 16 vCPUs (AMD EPYC, Intel Xeon).", "a step, with no result: 6,625 s on 16 vCPUs (AMD EPYC)."]}